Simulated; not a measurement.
{"material": "amorphous Al₂Hf₂O₇ on monolayer WSe₂", "family": "amorphous insulators on monolayer channels", "design": {"channel": "WSe2", "host": "Hf", "guest": "Al", "share": 0.5, "nitrogen": 0}, "what": "one periodic stack of amorphous Al₂Hf₂O₇ and monolayer WSe₂, with two interfaces", "formula": "Al24Hf24W12H8O88Se24", "method": "A stack is periodic, with one perfect trigonal prismatic sheet of 12 formula units between the two faces of a film of the insulator. The film was melted and quenched alone by the learned potential PET-MAD, with every mass set to 25 u, and four hydrogens on each face, which extra anions balance (two H₂O in an oxide). Restraints kept it within 21 Å, the anions apart, and each hydrogen on an anion near its face. That potential, with D3's dispersion, laid the sheet on the film and set the stack's height. Then r²SCAN+rVV10 relaxed its atoms for up to about eight steps at Γ, and r²SCAN at one other k-point lined up the sheet and the film's middle by the potentials at their atoms. The insulator's edges are medians over 6 cells of the glass alone, which PET-MAD quenched and r²SCAN relaxed. They are from PBE0 with 1/ε∞ of exact exchange, in one snapshot of PET-MAD's zero-point and 300 K vibrations. The sheet is cut from the 2H crystal, as r²SCAN+rVV10 relaxes that. Its edges are the free sheet's in HSE06, each moved as spin–orbit coupling moves r²SCAN's. The code is our DFT code, but for the crystal, the spin–orbit shifts and the glass's ε∞, which are VASP's.", "check_against_measurements": {"summary": "This method failed its check, against 20 barriers for holes by photoemission on MoS₂ and WS₂ of one or more layers. A change of insulator was 1.31 eV off (root mean square), where 0.5 was allowed and predicting no change gives 1.28. The values were 1.0 eV off, and the worst, one each of TiO₂ and ZnO, 2.5 eV. Three changes of channel on silica were 0.95 eV off, against 0.57. Six conduction edges by internal photoemission were from 0.4 eV too low to 1.4 eV too high. These figures are from before hydrogen was tethered to the anions in the melt. The channel's gap, which the barrier for electrons subtracts, is unchecked, as are the density, the permittivity and the bonds.", "properties": {}}, "caveats": ["The barriers rest on the dipoles of the film's faces, which the potential and the assumed amount of hydrogen set, and the standard errors leave that out. The potential feels no long-range field, and nothing keeps a film unpolarised. So a stack's barriers are for the film's middle, between faces whose own can differ by 2 eV. An insulator that is grown on a sheet may meet it quite differently, and its screening of the sheet's gap isn't included.", "A stack has a gap if r²SCAN gives it over 0.3 eV at its one k-point. The others are averaged in, and the mean is unsound if they are the majority.", "By our own rule, a cell is partly crystallised if its cations' strongest Bragg peak is over half a perfect crystal's. Glassy ones have 0.15 to 0.4 of it, and some lie between.", "The hybrid's gaps of these glasses can miss those of real films by about 2 eV either way. Silica's is 9.9 eV against a measured 8.9 (Afanas'ev and Stesmans, 2000).", "The quick quench leaves defects in some films, such as molecules of water, or silicon with under four anions."], "this_stack": {"electron_barrier_ev": 0.949, "hole_barrier_ev": 3.931, "r2scan_gap_at_one_k_point_ev": 2.289}, "mean_of_all_stacks": {"electron_barrier_ev": 1.553, "hole_barrier_ev": 3.326, "percent_with_a_gap": 100.0}, "partly_crystallised": false, "strongest_bragg_peak_of_the_cations": 0.272, "closest_pair_across_without_hydrogen": {"atoms": "Se–O", "angstrom": 3.12}, "hydrogens_on_no_anion": 0, "quench_ps": 13.8, "structure_from_learned_potential": {"lattice_angstrom": [[11.424, 0.0, 0.0], [-5.712, 9.894, 0.0], [0.0, 0.0, 26.376]], "sites_fractional": [["W", 0.151, 0.6489, 0.0592], ["Se", 0.8169, 0.3137, 0.9966], ["Se", 0.8183, 0.3164, 0.1224], ["W", 0.3179, 0.9826, 0.06], ["Se", 0.9841, 0.6491, 0.9963], ["Se", 0.9827, 0.6474, 0.1215], ["W", 0.1512, 0.149, 0.0598], ["Se", 0.8167, 0.815, 0.9963], ["Se", 0.8174, 0.8147, 0.123], ["W", 0.3185, 0.4821, 0.0594], ["Se", 0.9836, 0.1474, 0.9968], ["Se", 0.9847, 0.1493, 0.1229], ["W", 0.4833, 0.8141, 0.0604], ["Se", 0.1514, 0.4821, 0.9963], ["Se", 0.152, 0.4829, 0.1219], ["W", 0.4842, 0.3155, 0.0598], ["Se", 0.1511, 0.9821, 0.9969], ["Se", 0.1502, 0.9816, 0.1228], ["W", 0.6505, 0.6484, 0.0598], ["Se", 0.3177, 0.3148, 0.9964], ["Se", 0.3177, 0.3158, 0.1228], ["W", 0.8174, 0.9812, 0.0602], ["Se", 0.4847, 0.6493, 0.9965], ["Se", 0.4838, 0.6478, 0.1233], ["W", 0.6501, 0.1488, 0.0603], ["Se", 0.3183, 0.8162, 0.9968], ["Se", 0.3166, 0.8149, 0.1226], ["W", 0.8164, 0.4814, 0.059], ["Se", 0.4844, 0.1486, 0.9969], ["Se", 0.484, 0.1492, 0.1233], ["W", 0.9832, 0.8152, 0.0595], ["Se", 0.6499, 0.482, 0.9964], ["Se", 0.6513, 0.4819, 0.1229], ["W", 0.9848, 0.3153, 0.0594], ["Se", 0.6495, 0.9808, 0.9985], ["Se", 0.6505, 0.9819, 0.1233], ["O", 0.1963, 0.9904, 0.3708], ["O", 0.798, 0.3121, 0.3879], ["O", 0.4833, 0.2079, 0.6962], ["O", 0.2078, 0.7578, 0.5064], ["Al", 0.3, 0.8227, 0.5669], ["O", 0.1848, 0.4992, 0.4924], ["O", 0.9672, 0.4143, 0.7432], ["Hf", 0.9051, 0.5494, 0.7534], ["O", 0.5524, 0.301, 0.487], ["O", 0.2127, 0.0326, 0.8681], ["Al", 0.9, 0.7555, 0.6657], ["O", 0.327, 0.0365, 0.4605], ["O", 0.7825, 0.3324, 0.2878], ["Al", 0.3781, 0.8357, 0.4696], ["O", 0.3375, 0.9427, 0.6775], ["Hf", 0.6396, 0.3221, 0.6446], ["O", 0.0355, 0.6257, 0.3125], ["O", 0.5027, 0.6189, 0.5622], ["O", 0.7505, 0.093, 0.3525], ["O", 0.4148, 0.8497, 0.8373], ["Al", 0.7028, 0.347, 0.5229], ["O", 0.9641, 0.1842, 0.6253], ["O", 0.0186, 0.1534, 0.3515], ["Hf", 0.3831, 0.0043, 0.3818], ["O", 0.2702, 0.2767, 0.2972], ["Hf", 0.1931, 0.3462, 0.3475], ["Hf", 0.3218, 0.5138, 0.4432], ["O", 0.7072, 0.9353, 0.7951], ["O", 0.6125, 0.1745, 0.8619], ["Al", 0.615, 0.2639, 0.8078], ["Al", 0.3826, 0.7904, 0.6731], ["Hf", 0.0264, 0.5619, 0.6257], ["Hf", 0.3104, 0.0683, 0.6347], ["Al", 0.0437, 0.178, 0.4615], ["O", 0.837, 0.4295, 0.6667], ["Al", 0.8256, 0.8793, 0.8165], ["O", 0.3223, 0.9675, 0.7752], ["O", 0.0393, 0.2467, 0.7297], ["Al", 0.6284, 0.5653, 0.5856], ["O", 0.2548, 0.814, 0.4194], ["Al", 0.8741, 0.7006, 0.5493], ["Al", 0.2924, 0.0827, 0.8106], ["O", 0.8953, 0.9617, 0.8747], ["O", 0.9525, 0.9333, 0.6597], ["O", 0.9658, 0.7904, 0.4017], ["Hf", 0.0525, 0.0812, 0.7226], ["O", 0.5436, 0.4824, 0.742], ["O", 0.4509, 0.2326, 0.3837], ["O", 0.9478, 0.9401, 0.7693], ["O", 0.7313, 0.9592, 0.5899], ["Hf", 0.1426, 0.8405, 0.2832], ["O", 0.4435, 0.8667, 0.6117], ["Hf", 0.0533, 0.5539, 0.5052], ["O", 0.0207, 0.5693, 0.424], ["O", 0.2852, 0.0488, 0.2627], ["O", 0.9743, 0.6289, 0.5622], ["Hf", 0.3814, 0.292, 0.734], ["Al", 0.684, 0.6377, 0.7587], ["O", 0.3195, 0.4278, 0.7132], ["O", 0.6053, 0.126, 0.7676], ["Al", 0.9134, 0.2311, 0.3756], ["Al", 0.3469, 0.5825, 0.596], ["Al", 0.0626, 0.314, 0.5811], ["Al", 0.6952, 0.209, 0.3333], ["O", 0.0749, 0.4275, 0.6575], ["O", 0.029, 0.4845, 0.2297], ["O", 0.3198, 0.1923, 0.5608], ["O", 0.7416, 0.0456, 0.8889], ["O", 0.6556, 0.1778, 0.5328], ["Al", 0.9546, 0.449, 0.2895], ["O", 0.5094, 0.8985, 0.7188], ["Al", 0.2664, 0.3006, 0.5389], ["O", 0.2469, 0.4054, 0.5851], ["O", 0.1352, 0.3229, 0.4225], ["Hf", 0.1658, 0.6572, 0.369], ["O", 0.7946, 0.8689, 0.386], ["Hf", 0.6129, 0.0361, 0.5878], ["O", 0.5469, 0.4823, 0.6433], ["O", 0.4251, 0.7101, 0.4773], ["Al", 0.8567, 0.0067, 0.6347], ["Al", 0.4906, 0.5635, 0.6904], ["Hf", 0.1221, 0.8987, 0.4515], ["O", 0.7443, 0.4231, 0.7895], ["O", 0.6751, 0.4231, 0.5774], ["O", 0.2121, 0.1541, 0.7733], ["O", 0.7254, 0.5243, 0.4155], ["O", 0.0032, 0.8922, 0.2944], ["O", 0.4963, 0.1501, 0.6024], ["O", 0.8192, 0.6546, 0.7199], ["O", 0.0859, 0.2214, 0.5264], ["O", 0.2306, 0.5617, 0.7978], ["O", 0.8785, 0.1394, 0.4386], ["O", 0.556, 0.6004, 0.444], ["O", 0.4496, 0.2401, 0.7994], ["O", 0.7056, 0.8473, 0.476], ["Hf", 0.5938, 0.0076, 0.8317], ["Hf", 0.7852, 0.7255, 0.441], ["O", 0.709, 0.6315, 0.52], ["O", 0.9885, 0.4123, 0.5648], ["O", 0.6252, 0.7284, 0.718], ["O", 0.2297, 0.1542, 0.6777], ["O", 0.0252, 0.7083, 0.6641], ["Hf", 0.4108, 0.2275, 0.3072], ["Hf", 0.2539, 0.7459, 0.7893], ["O", 0.3613, 0.3802, 0.4842], ["O", 0.4479, 0.9421, 0.5257], ["Al", 0.8406, 0.4608, 0.4205], ["O", 0.516, 0.9521, 0.4227], ["O", 0.4134, 0.6457, 0.6563], ["Hf", 0.896, 0.2644, 0.6858], ["O", 0.5179, 0.1106, 0.325], ["O", 0.0588, 0.6807, 0.7942], ["O", 0.9509, 0.8, 0.4957], ["O", 0.0264, 0.3796, 0.3341], ["Hf", 0.0011, 0.968, 0.3602], ["O", 0.7351, 0.7067, 0.8168], ["O", 0.2277, 0.6504, 0.5933], ["O", 0.3751, 0.4152, 0.3848], ["O", 0.244, 0.9398, 0.577], ["O", 0.2693, 0.563, 0.3736], ["Al", 0.568, 0.6962, 0.5016], ["O", 0.0682, 0.0419, 0.4439], ["O", 0.8012, 0.0328, 0.6957], ["O", 0.8439, 0.4408, 0.4867], ["O", 0.2438, 0.6796, 0.7142], ["Al", 0.4568, 0.0317, 0.7285], ["O", 0.2871, 0.839, 0.3278], ["O", 0.7062, 0.1803, 0.6453], ["O", 0.564, 0.3623, 0.2715], ["Hf", 0.4306, 0.1221, 0.524], ["Hf", 0.7072, 0.9709, 0.4178], ["Hf", 0.5102, 0.3973, 0.4298], ["O", 0.799, 0.6994, 0.6088], ["Hf", 0.1733, 0.4699, 0.7328], ["Al", 0.6637, 0.8984, 0.73], ["O", 0.1328, 0.7615, 0.2179], ["H", 0.1001, 0.6641, 0.2162], ["H", 0.9832, 0.4171, 0.204], ["H", 0.2327, 0.0769, 0.2425], ["H", 0.6517, 0.3652, 0.2704], ["H", 0.2355, 0.9842, 0.892], ["H", 0.8217, 0.0214, 0.8872], ["H", 0.9921, 0.0024, 0.8783], ["H", 0.7665, 0.1303, 0.9053]]}, "structure_after_r2scan": {"lattice_angstrom": [[11.424, 0.0, 0.0], [-5.712, 9.894, 0.0], [0.0, 0.0, 26.376]], "sites_fractional": [["W", 0.1314, 0.6193, 0.0556], ["Se", 0.7979, 0.2843, 0.9921], ["Se", 0.7986, 0.2861, 0.1188], ["W", 0.2989, 0.9522, 0.0562], ["Se", 0.965, 0.6194, 0.992], ["Se", 0.9632, 0.6172, 0.1185], ["W", 0.1323, 0.1195, 0.0558], ["Se", 0.7984, 0.7856, 0.9923], ["Se", 0.7983, 0.7852, 0.1194], ["W", 0.2992, 0.4518, 0.0555], ["Se", 0.9653, 0.1186, 0.9926], ["Se", 0.9653, 0.1192, 0.1191], ["W", 0.4639, 0.7842, 0.0561], ["Se", 0.1322, 0.4525, 0.9923], ["Se", 0.1325, 0.4522, 0.1182], ["W", 0.4651, 0.2853, 0.0556], ["Se", 0.1317, 0.9518, 0.993], ["Se", 0.1317, 0.9526, 0.1192], ["W", 0.632, 0.619, 0.0557], ["Se", 0.2987, 0.2852, 0.9921], ["Se", 0.299, 0.2855, 0.1191], ["W", 0.7984, 0.9517, 0.056], ["Se", 0.4654, 0.619, 0.9923], ["Se", 0.4651, 0.618, 0.1192], ["W", 0.6312, 0.1185, 0.0559], ["Se", 0.2984, 0.7858, 0.9924], ["Se", 0.2981, 0.7849, 0.1193], ["W", 0.798, 0.4519, 0.055], ["Se", 0.4648, 0.1183, 0.9923], ["Se", 0.4653, 0.1193, 0.1194], ["W", 0.9644, 0.785, 0.0559], ["Se", 0.6312, 0.4523, 0.992], ["Se", 0.6322, 0.4521, 0.1188], ["W", 0.965, 0.2853, 0.0555], ["Se", 0.6297, 0.9501, 0.9934], ["Se", 0.6313, 0.9517, 0.1193], ["O", 0.2028, 0.0015, 0.3722], ["O", 0.8034, 0.32, 0.3902], ["O", 0.4877, 0.2167, 0.6965], ["O", 0.2121, 0.7661, 0.5076], ["Al", 0.3044, 0.8302, 0.5677], ["O", 0.1882, 0.5076, 0.4931], ["O", 0.9758, 0.4274, 0.7412], ["Hf", 0.9122, 0.5611, 0.7526], ["O", 0.557, 0.3086, 0.4876], ["O", 0.214, 0.0355, 0.8677], ["Al", 0.9016, 0.7614, 0.6676], ["O", 0.3321, 0.0442, 0.4619], ["O", 0.788, 0.3406, 0.2897], ["Al", 0.3828, 0.8434, 0.4705], ["O", 0.3449, 0.9512, 0.6774], ["Hf", 0.6429, 0.3269, 0.645], ["O", 0.0381, 0.6322, 0.3137], ["O", 0.5088, 0.6285, 0.5638], ["O", 0.7576, 0.102, 0.3545], ["O", 0.4216, 0.8596, 0.8367], ["Al", 0.7072, 0.3543, 0.5236], ["O", 0.9677, 0.1891, 0.6268], ["O", 0.0236, 0.161, 0.3535], ["Hf", 0.3877, 0.0112, 0.3831], ["O", 0.2749, 0.2814, 0.3004], ["Hf", 0.198, 0.3541, 0.3492], ["Hf", 0.327, 0.5223, 0.4448], ["O", 0.712, 0.9445, 0.796], ["O", 0.6136, 0.1837, 0.8619], ["Al", 0.6199, 0.2736, 0.8077], ["Al", 0.3863, 0.7991, 0.6737], ["Hf", 0.0295, 0.5678, 0.6272], ["Hf", 0.3137, 0.0759, 0.635], ["Al", 0.0487, 0.1855, 0.4643], ["O", 0.8406, 0.434, 0.6662], ["Al", 0.8294, 0.8869, 0.8176], ["O", 0.3257, 0.9757, 0.7745], ["O", 0.0413, 0.2539, 0.7312], ["Al", 0.6319, 0.572, 0.5869], ["O", 0.2593, 0.8211, 0.4207], ["Al", 0.8779, 0.7072, 0.5508], ["Al", 0.2968, 0.0897, 0.8113], ["O", 0.9028, 0.9724, 0.8744], ["O", 0.9564, 0.9389, 0.6604], ["O", 0.9724, 0.8, 0.4033], ["Hf", 0.0554, 0.0883, 0.7241], ["O", 0.5449, 0.489, 0.7437], ["O", 0.4552, 0.241, 0.384], ["O", 0.9484, 0.9438, 0.7689], ["O", 0.735, 0.9653, 0.5907], ["Hf", 0.1436, 0.8434, 0.2825], ["O", 0.4487, 0.8719, 0.6119], ["Hf", 0.0577, 0.5626, 0.5065], ["O", 0.0253, 0.5803, 0.4256], ["O", 0.292, 0.0506, 0.2626], ["O", 0.9798, 0.6378, 0.5645], ["Hf", 0.3838, 0.298, 0.7347], ["Al", 0.6848, 0.6433, 0.7608], ["O", 0.3217, 0.4333, 0.7135], ["O", 0.6111, 0.1349, 0.7677], ["Al", 0.9204, 0.2398, 0.3781], ["Al", 0.3534, 0.5927, 0.5971], ["Al", 0.07, 0.3273, 0.5857], ["Al", 0.701, 0.2173, 0.3351], ["O", 0.0791, 0.429, 0.6552], ["O", 0.0445, 0.4929, 0.2329], ["O", 0.3256, 0.2008, 0.5627], ["O", 0.7561, 0.0652, 0.8876], ["O", 0.6599, 0.1854, 0.5335], ["Al", 0.9602, 0.4559, 0.2903], ["O", 0.513, 0.9048, 0.7197], ["Al", 0.2715, 0.3092, 0.5407], ["O", 0.2547, 0.4158, 0.5867], ["O", 0.1391, 0.329, 0.4243], ["Hf", 0.1692, 0.6649, 0.3699], ["O", 0.801, 0.8778, 0.3876], ["Hf", 0.617, 0.0425, 0.5883], ["O", 0.5498, 0.4891, 0.6443], ["O", 0.4295, 0.7178, 0.4796], ["Al", 0.8604, 0.0121, 0.6355], ["Al", 0.4935, 0.5697, 0.6917], ["Hf", 0.1266, 0.9055, 0.4535], ["O", 0.7502, 0.4314, 0.788], ["O", 0.678, 0.429, 0.5781], ["O", 0.2143, 0.1603, 0.7744], ["O", 0.7307, 0.5338, 0.4166], ["O", 0.007, 0.8967, 0.2964], ["O", 0.5004, 0.1555, 0.6031], ["O", 0.819, 0.6612, 0.7213], ["O", 0.0917, 0.2318, 0.529], ["O", 0.239, 0.572, 0.7971], ["O", 0.8835, 0.1467, 0.4413], ["O", 0.5604, 0.6085, 0.4456], ["O", 0.4534, 0.2472, 0.7993], ["O", 0.7114, 0.8561, 0.4774], ["Hf", 0.6006, 0.019, 0.8335], ["Hf", 0.7902, 0.7342, 0.4422], ["O", 0.7134, 0.6401, 0.5216], ["O", 0.9921, 0.4204, 0.5658], ["O", 0.6273, 0.7347, 0.7195], ["O", 0.2319, 0.1595, 0.679], ["O", 0.0234, 0.7087, 0.6687], ["Hf", 0.4132, 0.2293, 0.307], ["Hf", 0.2592, 0.7544, 0.7898], ["O", 0.366, 0.3874, 0.4858], ["O", 0.4524, 0.9504, 0.5266], ["Al", 0.8457, 0.4701, 0.4217], ["O", 0.5203, 0.9579, 0.4237], ["O", 0.4157, 0.6525, 0.6581], ["Hf", 0.8993, 0.269, 0.6868], ["O", 0.5235, 0.1158, 0.3272], ["O", 0.064, 0.6889, 0.7947], ["O", 0.9551, 0.8054, 0.4973], ["O", 0.0307, 0.3881, 0.3367], ["Hf", 0.0083, 0.9762, 0.3612], ["O", 0.7363, 0.7143, 0.8184], ["O", 0.2319, 0.6581, 0.5943], ["O", 0.3789, 0.4239, 0.387], ["O", 0.2471, 0.946, 0.5781], ["O", 0.2736, 0.5721, 0.3758], ["Al", 0.5741, 0.7055, 0.5031], ["O", 0.0743, 0.0501, 0.4468], ["O", 0.8047, 0.0383, 0.6964], ["O", 0.8482, 0.4506, 0.488], ["O", 0.2449, 0.6879, 0.7135], ["Al", 0.4621, 0.039, 0.7291], ["O", 0.2876, 0.8452, 0.3289], ["O", 0.7087, 0.1845, 0.6461], ["O", 0.5659, 0.3658, 0.272], ["Hf", 0.4361, 0.1307, 0.5248], ["Hf", 0.714, 0.9794, 0.4189], ["Hf", 0.5143, 0.4049, 0.4305], ["O", 0.8025, 0.7045, 0.6104], ["Hf", 0.1787, 0.4798, 0.7326], ["Al", 0.667, 0.9049, 0.7315], ["O", 0.1231, 0.7627, 0.2173], ["H", 0.1012, 0.668, 0.2142], ["H", 0.0178, 0.4268, 0.2064], ["H", 0.2566, 0.076, 0.2339], ["H", 0.6558, 0.3736, 0.2706], ["H", 0.2387, 0.9941, 0.894], ["H", 0.8329, 0.0374, 0.8869], ["H", 0.9987, 0.0088, 0.8793], ["H", 0.7775, 0.1417, 0.909]]}, "definitions": "The barrier for holes is the channel's valence edge less the insulator's, and that for electrons is the insulator's conduction edge less the channel's. By our own rule, the glass's valence edge passes over one filled level for every 20 anions, which in oxides usually puts it 0.2 to 0.7 eV under the highest, and with nitrogen can put it further. Its conduction edge passes over up to as many empty levels that are spread over fewer than ten atoms.", "run_times": ["r²SCAN and HSE06 on the channel in our DFT code, 2 runs (3 to 12 atoms): 24 to 45 s each on 16 vCPUs (AMD EPYC, Intel Xeon).", "melt, quench and vibrations of the glass with PET-MAD, 6 runs (110 atoms): 1,183 to 3,055 s each on 4 vCPUs (AMD EPYC, Intel Xeon).", "r²SCAN relaxation of the glass in our DFT code, 6 runs (110 atoms): 103 to 421 s each on 16 vCPUs (AMD EPYC, Intel Xeon).", "levels of the glass in our DFT code, once with HSE06 and twice with dielectric-dependent PBE0, 6 runs (110 atoms): 289 to 497 s each on 16 vCPUs (AMD EPYC).", "melt and quench of the film with PET-MAD, 16 runs (144 atoms): 2,312 to 3,103 s each on 4 vCPUs (AMD EPYC).", "relaxation of the sheet on the film with PET-MAD and D3, 16 runs (180 atoms): 333 to 708 s each on 4 vCPUs (AMD EPYC, Intel Xeon).", "r²SCAN+rVV10 relaxation of the stack in our DFT code, 16 runs (180 atoms): 97 to 566 s each on 16 vCPUs (AMD EPYC, Intel Xeon)."]}